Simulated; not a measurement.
{"formula": "MgSnN2", "space_group": "I-42d", "property": "point defect", "of": {"defect": "Sb on Sn's site"}, "method": {"name": "DD-RSH-CAM supercell at one k-point, with the atoms held where r²SCAN left them after a search in PBEsol, and corrected for its size", "program": "VASP 6.6.1, with our DFT code for the band gap and the permittivities, and pydefect 0.10.1 for the correction", "known_error": "Seventeen donors' levels were 0.19 eV from measured ones on average, but the six deeper than 0.1 eV were 0.4 off and the worst 1.7."}, "notes": ["Charges from +1 to −1 were calculated, in a supercell of 64 atoms whose images lie 9.7 Å apart. There, at one mean-value k-point, away from Γ, VASP relaxed nine defect structures with PBEsol, and then, with r²SCAN, the best at each charge that the defect held. A relaxation stops, often at its first step in the second functional, once it is predicted to gain under 4 meV more in the first or 8 meV in the second, and that gain is counted. One that runs out of steps may have up to 50 meV left. The size correction (after Kumagai and Oba) uses a static permittivity of 9.3 to 10.2 by axis.", "Only the nearest neighbours are listed, so longer bonds may be left out.", "A shallow level's depth isn't the hybrid's own, since the model takes its mass and permittivity from the study in r²SCAN.", "The remaining notes are on the crystal's structure and ground state.", "The gap in r²SCAN is typically 20 to 30% too narrow, by our tests."], "caution": "Some of these results are doubtful; see the notes after them.", "values": {"host_band_gap_eV": 2.57, "stable_charges": [1, 0], "transition_levels": [{"charges": "+1/0", "above_valence_band_eV": 2.55, "below_conduction_band_eV": 0.03, "kind": "shallow donor"}]}, "structure": {"cell": {"a": 4.83, "c": 9.564}, "sites": [["Mg", "4a", 0, 0, 0], ["Sn", "4b", 0, 0, 0.5], ["N", "8d", 0.254, 0.25, 0.125]], "relaxed_in": "r²SCAN", "starting_structure": "a calculated one from the Open Quantum Materials Database"}, "ground_state": {"method": "r²SCAN", "program": "our DFT code", "energy_above_hull_meV_per_atom": 21, "magnetic_order": "none"}, "notes_on_the_results": {"notes": ["VASP then ran DD-RSH-CAM on two of the defect's structures and on the perfect cell, with the atoms held. Those are the states that were stable in r²SCAN or might become so, and the hybrid hasn't tested any other charge. The valence-band top is the perfect cell's highest level, moved by r²SCAN's step from its k-point to the true top, and the gap of 2.6 eV is DD-RSH-CAM's by our DFT code. These values leave out spin–orbit coupling, which hardly changes the ground state's gap. DD-RSH-CAM's share of exact exchange falls from 100% at short range to 18% at long range, which is the inverse of the crystal's electronic permittivity, and is half way between at 0.4 Å.", "As the Fermi level rises through the gap, the defect's charge goes from +1 to 0. (+1/0) is shallow: no deeper state of its electron was found, and a hydrogen-like model with a calculated band mass of 0.18 free-electron masses binds it by roughly 0.027 eV. No negative state was found to be stable in the gap.", "Counting from the valence-band top, the study from r²SCAN's energies, in HSE06's gap of 2.2 eV, has (+1/0) shallow, about 0.027 eV from the conduction-band bottom by a hydrogen-like model.", "At a charge of +1, it has 4 N at 2.02 Å, where Sn had 4 N at 2.07 Å.", "In DD-RSH-CAM some of the charge is in a band at a charge of 0, so that state is left out.", "At a charge of −1 the extra electrons spread widely from each of the search's usual starting structures that settled in PBEsol, whose conduction band lies too low. So three distorted starting structures were relaxed again at a k-point where that band lies 0.89 eV higher. None gave a settled structure with those electrons localised in the gap. A DX centre isn't ruled out.", "These further numbers aren't settled. A state at a charge of 0 isn't counted, since some of the charge is in a band. If it is counted, then by DD-RSH-CAM's own states, at +1 and 0, (+1/0) lies 0.50 eV inside the conduction band. The energy of so spread an electron depends on the cell. At its one k-point, the perfect crystal's lowest empty level lies 1.08 eV above the conduction-band bottom, and the electron gains up to 0.33 eV by exchange with itself.", "The remaining notes are on the crystal's structure and ground state.", "The crystal lies 21 meV per atom above another structure of this formula, one from the Materials Project in space group Pna2_1."]}, "run_times": {"this_property": ["Our DFT code, r²SCAN DFPT permittivity and Born charges with their ground state (8 atoms, 200 k-points, further k-points of its own for the field's response): 23 s on 16 vCPUs (AMD EPYC).", "Our DFT code, RPA@r²SCAN dielectric matrix at one q-point with its ground state (8 atoms, 9 k-points, 1,001 empty bands, 150 eV screening cutoff): 16 s on 16 vCPUs (AMD EPYC).", "Our DFT code, DD-RSH-CAM single point (8 atoms, 147 k-points): 13 min on 16 vCPUs (AMD EPYC).", "Our DFT code, HSE06 single point (8 atoms, 147 k-points): 7.6 min on 16 vCPUs (AMD EPYC).", "Our DFT code, r²SCAN single point with band energies (8 atoms, 6×6×6 k-mesh, bands at 4 k-points): 8 s on 4 vCPUs (AMD EPYC).", "Our DFT code, r²SCAN DFPT Γ-point phonons, permittivity and Born charges with their ground state (8 atoms, 200 k-points, further k-points of its own for the field's response): 28 s on 16 vCPUs (AMD EPYC).", "pydefect, finite-size charge corrections, 9 runs: 2 s each on 4 vCPUs, summing to 18 s.", "Its runs, timed or not, include those on the perfect crystal, and the semilocal search for the defect's structures."]}}